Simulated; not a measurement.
{"formula": "NbWFe4", "space_group": "P-3m1", "property": "magnetocrystalline anisotropy and orbital moments", "method": {"name": "r²SCAN with spin–orbit coupling, in the projected form, by second variation, summed by tetrahedra, without the spins' canting", "program": "dft", "known_error": "On 20 ferromagnetic metals in our tests, given their measured structures and orders, it had the measured easy direction for 16 and the anisotropy constant within a factor of two for 10, but another order can reverse its sign. r²SCAN has no unique form for spins that can tilt. On 60 random magnets with small cells, in the DFT code but with smearing, older PAW data and coarser k-meshes, the spin–orbit part in its multicollinear form, which we trust less, differed from the projected form's by a median of 21%, and had the other sign for 6."}, "notes": ["With so heavy an element, second variation can be a third off a self-consistent result.", "The anisotropy is for 0 K, and includes the dipolar energy. We haven't tested the orbital moments against measurements.", "An element's sites are numbered as they come in the structure.", "The remaining notes are on the crystal's structure and ground state.", "r²SCAN puts the magnetic metals Cr, Fe and Co too low in energy beside many of their compounds, so one that has been made can seem unstable, most of all where that element is among its competing phases.", "r²SCAN can give a metal moments that are too large, or that the real one lacks, and can choose the wrong order."], "structure": {"cell": {"a": 4.836, "c": 7.887}, "sites": [["Nb", "2d", "1/3", "2/3", 0.067], ["W", "2d", "1/3", "2/3", 0.4479], ["Fe", "1a", 0, 0, 0], ["Fe", "1b", 0, 0, 0.5], ["Fe", "6i", 0.1693, 0.8307, 0.7479]], "relaxed_in": "r²SCAN", "starting_structure": "a guess, made by putting other elements into another crystal's structure, and relaxing or resizing it with learned potentials"}, "values": {"anisotropy_constant_MJ_per_m3": -2.62, "anisotropy_energy_meV_per_magnetic_atom": -0.33, "easy_plane_at_right_angles_to": "c", "direction_is_clear_of_the_k_point_error": true, "field_that_turns_it_out_of_the_plane_T": 4.7, "spin_magnetisation_T": 1.41, "orbital_moments_μB": {"spins along c": {"Nb": -0.006, "W": -0.052, "Fe1": 0.044, "Fe2": 0.109, "Fe3": 0.046}, "spins along a": {"Nb": -0.014, "W": -0.081, "Fe1": 0.038, "Fe2": 0.054, "Fe3": 0.058}}}, "ground_state": {"method": "r²SCAN", "program": "dft", "energy_above_hull_meV_per_atom": 84, "magnetic_order": "ferromagnetic"}, "notes_on_the_results": {"notes": ["Spin–orbit coupling is added to the collinear state by second variation. In r²SCAN the spin moments within atomic spheres are Nb −0.28, W 0.14, Fe1 2.60, Fe2 2.71, Fe3 2.58 μB.", "The spins lie in the plane at right angles to c. Along c they cost 0.326 meV per magnetic atom more, so K = −2.62 MJ/m³, to within about 0.11 from the k-points and how they are summed.", "In meV per magnetic atom, the energy along a less that along c is made of −0.299 from spin–orbit coupling in second variation with smearing, −0.027 from removing the smearing and −0.001 from the dipolar fields between the atoms (without a sample's shape). Half the change in each element's spin–orbit energy is Nb +0.082, W −0.340, Fe +0.039. That splits what two elements cause together equally between them, and would add up to the first part if second order were exact.", "Orbital moments are means over a site's atoms, projected on orthogonalised (Löwdin) atomic orbitals, in second variation, and positive where parallel to the atom's spin.", "As a magnet it has no easy axis, and so no magnetic hardness.", "The dipolar part is summed over the spin density of the run without spin–orbit coupling. It leaves out each atom's field on itself, taking an atom to be all the points that lie nearest to it.", "In its projected form, r²SCAN sees the spin density only along the direction that is being tested, so a tilt of the spins away from that direction has no exchange field. Symmetry lets the spins cant when they lie along some of these directions. The projected form leaves out the energy of that canting, which can exceed the whole anisotropy, and reverse its sign.", "The finest k-mesh has 7,776 points. The directions' energies are summed on it by tetrahedra, which have no smearing but converge more slowly with the k-mesh. The density, the spin and orbital moments and the elements' shares have a Gaussian smearing of 0.1 eV. The PAW data and the cutoff, of 561 eV, are the defaults of the DFT code."]}, "run_times": {"this_property": ["r²SCAN single point (12 atoms, 288 k-points, spin-polarised): 48 s on 4 vCPUs (Intel Xeon).", "NumPy and SciPy, dipolar sum over the spin density: 44 s on 4 vCPUs (Intel Xeon).", "r²SCAN single point with force-theorem magnetic anisotropy, continued from the converged state, 2 runs (12 atoms, 288 k-points, spin-polarised): 14 min (2,304-point k-mesh for the non-self-consistent bands) and 18 min (7,776-point k-mesh for the non-self-consistent bands) on 4 vCPUs (Intel Xeon).", "Together these used 2.2 vCPU-hours."]}}